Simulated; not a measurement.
{"material": "SrZrO₃/BaHf₀.₂₅Ti₀.₇₅O₃ on NdScO₃(001)", "family": "junctions of perovskite oxides", "design": {"substrate": "NdScO3", "face": "001", "first": "SrZrO3", "second": "BaHf0.25Ti0.75O3"}, "junction": "SrZrO₃/BaHf₀.₂₅Ti₀.₇₅O₃ on NdScO₃(001)", "structure": "perovskite", "substrate": "NdScO₃", "face": "(001)", "method": {"program": "dft", "version": "0.2.0 for most permittivities and relaxations of superlattices", "settings": "PAW at 520 eV. Each layer is relaxed in r²SCAN as a strained bulk crystal. Its band edges are those of a dielectric-dependent hybrid, which is PBE0 with its share of exact exchange set once to the inverse of the layer's electronic permittivity in r²SCAN. r²SCAN adds the shifts from a finer k-mesh and from spin–orbit coupling. The potentials at the atoms of an r²SCAN superlattice line up the two layers, whose middles are held while the interfaces relax, and the barriers are the mean of its two interfaces'."}, "check_against_measurements": {"summary": "The barrier for holes was compared with five measured junctions (Schafranek et al., 2011; Treske et al., 2015; Baniecki et al., 2017; Kim et al., 2019; Hoffmann et al., 2026), which are too few for a verdict. Two of the five are photoemission values that their authors think 0.3 and 0.4 eV too small, and two more junctions were left out since laboratories disagree. Its mean error was 0.58 eV in a value, more than the measured values' mean size of 0.34 eV, and 0.43 eV in a change between two junctions, which beats predicting no change (0.73 eV) only through one of the five. Two barriers calculated as 1.1 eV were measured as 0.16 and 0.30 eV, and one calculated as −0.54 eV as 0.15 eV. HSE06, which hadn't been chosen beforehand, did better on the same five, with 0.37 eV in a value and 0.16 eV in a change. The barrier for electrons did worse than predicting no change, with a mean error of 1.2 eV on six junctions, whose values were derived from valence offsets and gaps, or from tunnelling fits that their authors call underestimates (Kim et al., 2017 and 2019; Cho et al., 2021). Alloys and the gaps are unchecked.", "properties": {"barrier for holes": {"bar": "missed, with too few cases, an error in a change of 0.43 eV, against a bar of 0.35 and 0.73 for predicting no change, and an error in a value of 0.58 eV, against a bar of 0.17", "least_change_taken_as_resolved": "0.75 eV"}}, "failed": {"barrier for electrons": "an error in a change of 0.83 eV, against a bar of 0.13 and 0.27 for predicting no change"}}, "warnings": "An alloy is one small ordered cell, the interfaces are undoped, and the atoms don't vibrate. Whether a layer could be grown, or would relax its strain, separate or take another structure, is untested. Each bulk layer keeps a centre of inversion, so a ferroelectric is calculated unpolarised. The superlattice's free planes can polarise. In five junctions with a titanate, barring their moves in the plane changed the r²SCAN line-up by up to 0.05 eV. Relaxed in the DFT code's r²SCAN, eleven alloys' lattice constants lay from 0.1% below to 0.8% above the interpolated ones, so an alloy's strains can be out by that much. Two B cations in equal amounts are in rock-salt order, whose gap may be far from a random alloy's. The layers share an AO plane at one interface and a BO₂ plane at the other, and the barriers are the mean of the two. Those planes leave no charge even where the cations' valences differ, so any electron gas is left out.", "definitions": "The barrier for electrons is the second layer's conduction edge less the first's, and that for holes is the first's valence edge less the second's. Of the four methods, the last is the result, and the only one that the check against measurements speaks of. The substrate only sets the lattice in the plane. Strain is positive under tension, against a lattice that in an alloy is interpolated linearly between calculated ones.", "barriers_from_the_first_layer_into_the_second_eV": {"r²SCAN": {"electrons": -1.676, "holes": -0.308}, "HSE06": {"electrons": -1.607, "holes": -0.35}, "dielectric-dependent hybrid": {"electrons": -1.785, "holes": -0.663}, "that hybrid with spin–orbit coupling": {"electrons": -1.779, "holes": -0.653}}, "calculated_alignment": "straddling (type I)", "layers": [{"material": "SrZrO₃", "is_an_ordered_model_of_an_alloy": false, "strains_along_the_cell_vectors_in_the_plane_percent": [-2.22, -2.22], "principal_strains_in_the_plane_percent": [-2.22, -2.22], "strain_along_the_growth_percent": 1.66, "mean_bonds_A": {"Zr–O": 2.085}, "mean_B_O_B_angles_degrees": {"in the plane": 152.8, "across the plane": 159.9}, "electronic_permittivity_r2scan": 4.26, "share_of_exact_exchange": 0.235, "orbitals_of_the_edges_r2scan": {"valence": {"O 2p": 0.978, "Zr 4p": 0.005, "Sr 5s": 0.008}, "conduction": {"O 2p": 0.026, "Zr 4d": 0.974}}, "gap_eV": {"r²SCAN": 4.237, "HSE06": 5.28, "dielectric-dependent hybrid": 5.898, "that hybrid with spin–orbit coupling": 5.878}, "structure_before_relaxing_A": {"symbols": ["O", "O", "O", "O", "O", "O", "O", "O", "O", "O", "O", "O", "Zr", "Zr", "Zr", "Zr", "Sr", "Sr", "Sr", "Sr"], "cell": [[5.683, 0.0, 0.0], [0.0, 5.683, 0.0], [0.0, 0.0, 8.33145]], "positions": [[1.278675, 1.562825, -0.208271], [4.120175, 1.278675, 0.208271], [1.562825, 4.404325, -0.208271], [4.404325, 4.120175, 0.208271], [0.28417, 0.0, 2.082862], [2.55733, 2.8415, 2.082862], [1.278675, 1.562825, 4.373996], [4.120175, 1.278675, 3.957454], [1.562825, 4.404325, 4.373996], [4.404325, 4.120175, 3.957454], [-0.28417, 0.0, 6.248587], [3.12567, 2.8415, 6.248587], [0.0, 0.0, 0.0], [2.8415, 2.8415, 0.0], [0.0, 0.0, 4.165725], [2.8415, 2.8415, 4.165725], [2.8415, 0.0, 2.082862], [0.0, 2.8415, 2.082862], [2.8415, 0.0, 6.248587], [0.0, 2.8415, 6.248587]]}, "structure_after_relaxing_A": {"symbols": ["O", "O", "O", "O", "O", "O", "O", "O", "O", "O", "O", "O", "Zr", "Zr", "Zr", "Zr", "Sr", "Sr", "Sr", "Sr"], "cell": [[5.683, 0.0, 0.0], [0.0, 5.683, 0.0], [0.0, 0.0, 8.356698]], "positions": [[1.140377, 1.701218, 8.075453], [3.981877, 1.140282, 0.281245], [1.701123, 4.542718, 8.075453], [4.542623, 3.981782, 0.281245], [0.360466, 0.08831, 2.089175], [2.481034, 2.92981, 2.089175], [1.140377, 1.701218, 4.459594], [3.981877, 1.140282, 3.897104], [1.701123, 4.542718, 4.459594], [4.542623, 3.981782, 3.897104], [5.322534, -0.08831, 6.267524], [3.201966, 2.75319, 6.267524], [0.0, 0.0, 0.0], [2.8415, 2.8415, 0.0], [0.0, 0.0, 4.178349], [2.8415, 2.8415, 4.178349], [2.86302, -0.164521, 2.089175], [-0.02152, 2.676979, 2.089175], [2.81998, 0.164521, 6.267524], [0.02152, 3.006021, 6.267524]]}}, {"material": "BaHf₀.₂₅Ti₀.₇₅O₃", "is_an_ordered_model_of_an_alloy": true, "strains_along_the_cell_vectors_in_the_plane_percent": [-0.53, -0.53], "principal_strains_in_the_plane_percent": [-0.53, -0.53], "strain_along_the_growth_percent": 0.39, "mean_bonds_A": {"Hf–O": 2.076, "Ti–O": 1.995}, "mean_B_O_B_angles_degrees": {"in the plane": 180.0, "across the plane": 180.0}, "electronic_permittivity_r2scan": 5.5, "share_of_exact_exchange": 0.182, "orbitals_of_the_edges_r2scan": {"valence": {"O 2p": 1.0}, "conduction": {"Ti 3d": 0.997}}, "gap_eV": {"r²SCAN": 2.253, "HSE06": 3.324, "dielectric-dependent hybrid": 3.45, "that hybrid with spin–orbit coupling": 3.446}, "structure_before_relaxing_A": {"symbols": ["O", "O", "O", "O", "O", "O", "O", "O", "O", "O", "O", "O", "Hf", "Ti", "Ti", "Ti", "Ba", "Ba", "Ba", "Ba"], "cell": [[5.683, 0.0, 0.0], [0.0, 5.683, 0.0], [0.0, 0.0, 8.105565]], "positions": [[1.278675, 1.562825, -0.202624], [4.120175, 1.278675, 0.202624], [1.562825, 4.404325, -0.202624], [4.404325, 4.120175, 0.202624], [0.284171, 0.0, 2.026391], [2.557329, 2.8415, 2.026391], [1.278675, 1.562825, 4.255407], [4.120175, 1.278675, 3.850158], [1.562825, 4.404325, 4.255407], [4.404325, 4.120175, 3.850158], [-0.284171, 0.0, 6.079174], [3.125671, 2.8415, 6.079174], [0.0, 0.0, 0.0], [2.8415, 2.8415, 0.0], [0.0, 0.0, 4.052783], [2.8415, 2.8415, 4.052783], [2.8415, 0.0, 2.026391], [0.0, 2.8415, 2.026391], [2.8415, 0.0, 6.079174], [0.0, 2.8415, 6.079174]]}, "structure_after_relaxing_A": {"symbols": ["O", "O", "O", "O", "O", "O", "O", "O", "O", "O", "O", "O", "Hf", "Ti", "Ti", "Ti", "Ba", "Ba", "Ba", "Ba"], "cell": [[5.683, 0.0, 0.0], [0.0, 5.683, 0.0], [5.7e-05, 0.000174, 8.111378]], "positions": [[1.462095, 1.462427, 8.111401], [4.220744, 1.462032, -3e-05], [1.462314, 4.221142, 8.111408], [4.220963, 4.220747, -2.3e-05], [1.6e-05, 3e-06, 2.092357], [2.841563, 2.841518, 2.057747], [1.420574, 1.420609, 4.055679], [4.262514, 1.420635, 4.055696], [1.420544, 4.262538, 4.055682], [4.262483, 4.262565, 4.055699], [5.683042, 0.00017, 6.01902], [2.841494, 2.841655, 6.053631], [0.0, -0.0, -0.0], [2.8415, 2.8415, -0.0], [2.9e-05, 8.7e-05, 4.055689], [2.841529, 2.841587, 4.055689], [2.841524, 2.1e-05, 2.069371], [4.2e-05, 2.84152, 2.069361], [2.841533, 0.000153, 6.042007], [1.5e-05, 2.841654, 6.042016]]}}], "superlattice": {"thicknesses_A": {"BaHf₀.₂₅Ti₀.₇₅O₃": 22.3, "SrZrO₃": 27.2}, "atoms_held": [1, 3, 6, 8, 11, 14, 17, 20, 23, 26, 29, 31, 34, 36, 39, 42, 45, 48, 51, 53, 56, 59, 63, 66, 70, 73, 76, 79, 82, 85, 89, 92, 95, 98, 102, 105, 108, 111, 115, 118], "structure_before_relaxing_A": {"symbols": ["O", "O", "O", "O", "O", "O", "O", "O", "O", "O", "O", "O", "O", "O", "O", "O", "O", "O", "O", "O", "O", "O", "O", "O", "O", "O", "O", "O", "O", "O", "O", "O", "O", "Hf", "Hf", "Hf", "Ti", "Ti", "Ti", "Ti", "Ti", "Ti", "Ti", "Ti", "Ba", "Ba", "Ba", "Ba", "Ba", "Ba", "Ba", "Ba", "Ba", "Ba", "Ba", "O", "O", "O", "O", "O", "O", "O", "O", "O", "O", "O", "O", "O", "O", "O", "O", "O", "O", "O", "O", "O", "O", "O", "O", "O", "O", "O", "O", "O", "O", "O", "O", "O", "O", "O", "O", "O", "O", "O", "Zr", "Zr", "Zr", "Zr", "Zr", "Zr", "Zr", "Zr", "Zr", "Zr", "Zr", "Zr", "Zr", "Sr", "Sr", "Sr", "Sr", "Sr", "Sr", "Sr", "Sr", "Sr", "Sr", "Sr", "Sr", "Sr"], "cell": [[5.683, 0.0, 0.0], [0.0, 5.683, 0.0], [0.000157, 0.000478, 49.465558]], "positions": [[1.462038, 1.462253, 2.3e-05], [1.462095, 1.462427, 8.111401], [1.462152, 1.462601, 16.222779], [4.220801, 1.462206, 8.111348], [4.220858, 1.46238, 16.222726], [1.462257, 4.220968, 3e-05], [1.462314, 4.221142, 8.111408], [1.462371, 4.221316, 16.222786], [4.22102, 4.220921, 8.111355], [4.221077, 4.221095, 16.222733], [1.6e-05, 5.683003, 2.092357], [7.3e-05, 0.000177, 10.203735], [0.00013, 0.000351, 18.315113], [2.841563, 2.841518, 2.057747], [2.84162, 2.841692, 10.169125], [2.841677, 2.841866, 18.280503], [1.420574, 1.420609, 4.055679], [1.420631, 1.420783, 12.167057], [1.420688, 1.420957, 20.278435], [4.262514, 1.420635, 4.055696], [4.262571, 1.420809, 12.167074], [4.262628, 1.420983, 20.278452], [1.420544, 4.262538, 4.055682], [1.420601, 4.262712, 12.16706], [1.420658, 4.262886, 20.278438], [4.262483, 4.262565, 4.055699], [4.26254, 4.262739, 12.167077], [4.262597, 4.262913, 20.278455], [4.2e-05, 0.00017, 6.01902], [9.9e-05, 0.000344, 14.130398], [2.841494, 2.841655, 6.053631], [2.841551, 2.841829, 14.165009], [2.841608, 2.842003, 22.276387], [-0.0, 0.0, 0.0], [5.7e-05, 0.000174, 8.111378], [0.000114, 0.000348, 16.222756], [2.841557, 2.841674, 8.111378], [2.841614, 2.841848, 16.222756], [2.9e-05, 8.7e-05, 4.055689], [8.6e-05, 0.000261, 12.167067], [0.000143, 0.000435, 20.278445], [2.841529, 2.841587, 4.055689], [2.841586, 2.841761, 12.167067], [2.841643, 2.841935, 20.278445], [2.841524, 2.1e-05, 2.069371], [2.841581, 0.000195, 10.180749], [2.841638, 0.000369, 18.292127], [4.2e-05, 2.84152, 2.069361], [9.9e-05, 2.841694, 10.180739], [0.000156, 2.841868, 18.292117], [2.841533, 0.000153, 6.042007], [2.84159, 0.000327, 14.153385], [5.683015, 2.841654, 6.042016], [7.2e-05, 2.841828, 14.153394], [0.000129, 2.842002, 22.264772], [1.140534, 1.701696, 24.114219], [1.140534, 1.701696, 32.470917], [1.140534, 1.701696, 40.827615], [3.982034, 1.14076, 24.676709], [3.982034, 1.14076, 33.033407], [3.982034, 1.14076, 41.390105], [3.981877, 1.140282, 0.281245], [1.70128, 4.543196, 24.114219], [1.70128, 4.543196, 32.470917], [1.70128, 4.543196, 40.827615], [4.54278, 3.98226, 24.676709], [4.54278, 3.98226, 33.033407], [4.54278, 3.98226, 41.390105], [4.542623, 3.981782, 0.281245], [0.360623, 0.088788, 26.484639], [0.360623, 0.088788, 34.841337], [0.360623, 0.088788, 43.198035], [2.481191, 2.930288, 26.484639], [2.481191, 2.930288, 34.841337], [2.481191, 2.930288, 43.198035], [1.140534, 1.701696, 28.855058], [1.140534, 1.701696, 37.211756], [1.140534, 1.701696, 45.568454], [3.982034, 1.14076, 28.292568], [3.982034, 1.14076, 36.649266], [3.982034, 1.14076, 45.005964], [1.70128, 4.543196, 28.855058], [1.70128, 4.543196, 37.211756], [1.70128, 4.543196, 45.568454], [4.54278, 3.98226, 28.292568], [4.54278, 3.98226, 36.649266], [4.54278, 3.98226, 45.005964], [5.322691, 5.595169, 22.30629], [5.322691, 5.595168, 30.662988], [5.322691, 5.595169, 39.019686], [5.322691, 5.595168, 47.376384], [3.202123, 2.753668, 30.662988], [3.202123, 2.753668, 39.019686], [3.202123, 2.753668, 47.376384], [0.000157, 0.000479, 24.395464], [0.000157, 0.000479, 32.752162], [0.000157, 0.000479, 41.10886], [2.841657, 2.841978, 24.395464], [2.841657, 2.841978, 32.752162], [2.841657, 2.841978, 41.10886], [2.8415, 2.8415, -0.0], [0.000157, 0.000479, 28.573813], [0.000157, 0.000479, 36.930511], [0.000157, 0.000479, 45.287209], [2.841657, 2.841978, 28.573813], [2.841657, 2.841978, 36.930511], [2.841657, 2.841978, 45.287209], [2.863177, 5.518958, 26.484639], [2.863177, 5.518958, 34.841337], [2.863177, 5.518958, 43.198035], [5.661637, 2.677457, 26.484639], [5.661637, 2.677458, 34.841337], [5.661637, 2.677458, 43.198035], [2.820137, 0.164999, 22.30629], [2.820137, 0.164999, 30.662988], [2.820137, 0.165, 39.019686], [2.820137, 0.165, 47.376384], [0.021677, 3.006499, 30.662988], [0.021677, 3.006499, 39.019686], [0.021677, 3.006499, 47.376384]]}, "structure_after_relaxing_A": {"symbols": ["O", "O", "O", "O", "O", "O", "O", "O", "O", "O", "O", "O", "O", "O", "O", "O", "O", "O", "O", "O", "O", "O", "O", "O", "O", "O", "O", "O", "O", "O", "O", "O", "O", "Hf", "Hf", "Hf", "Ti", "Ti", "Ti", "Ti", "Ti", "Ti", "Ti", "Ti", "Ba", "Ba", "Ba", "Ba", "Ba", "Ba", "Ba", "Ba", "Ba", "Ba", "Ba", "O", "O", "O", "O", "O", "O", "O", "O", "O", "O", "O", "O", "O", "O", "O", "O", "O", "O", "O", "O", "O", "O", "O", "O", "O", "O", "O", "O", "O", "O", "O", "O", "O", "O", "O", "O", "O", "O", "O", "Zr", "Zr", "Zr", "Zr", "Zr", "Zr", "Zr", "Zr", "Zr", "Zr", "Zr", "Zr", "Zr", "Sr", "Sr", "Sr", "Sr", "Sr", "Sr", "Sr", "Sr", "Sr", "Sr", "Sr", "Sr", "Sr"], "cell": [[5.683, 0.0, 0.0], [0.0, 5.683, 0.0], [0.000157, 0.000478, 49.465558]], "positions": [[1.168531, 1.679904, -0.224903], [1.462095, 1.462427, 8.111401], [1.460532, 1.462731, 16.218897], [4.220801, 1.462206, 8.111348], [4.221881, 1.463463, 16.2305], [1.662662, 4.530681, -0.226184], [1.462314, 4.221142, 8.111408], [1.463118, 4.223947, 16.213614], [4.22102, 4.220921, 8.111355], [4.223475, 4.219214, 16.227172], [0.062264, 5.670492, 2.088395], [7.3e-05, 0.000177, 10.203735], [-0.005273, -0.006929, 18.319513], [2.780462, 2.827777, 2.112653], [2.84162, 2.841692, 10.169125], [2.803973, 2.847153, 18.264598], [1.407199, 1.35437, 4.098887], [1.420631, 1.420783, 12.167057], [1.386025, 1.376286, 20.32167], [4.298219, 1.370916, 4.059316], [4.262571, 1.420809, 12.167074], [4.215529, 1.453516, 20.241135], [1.430283, 4.196567, 4.100613], [1.420601, 4.262712, 12.16706], [1.372006, 4.297485, 20.336114], [4.222121, 4.210555, 4.062105], [4.26254, 4.262739, 12.167077], [4.179395, 4.260328, 20.271878], [-0.009202, -0.025414, 6.029586], [9.9e-05, 0.000344, 14.130398], [2.847255, 2.82252, 6.082652], [2.841551, 2.841829, 14.165009], [2.890688, 2.782484, 22.233953], [-0.017323, 0.027882, -0.06738], [5.7e-05, 0.000174, 8.111378], [0.002446, 0.00115, 16.227951], [2.841557, 2.841674, 8.111378], [2.840884, 2.843807, 16.224028], [0.015008, 0.114251, 4.05795], [8.6e-05, 0.000261, 12.167067], [0.113911, 0.01021, 20.306979], [2.834612, 2.954695, 4.091605], [2.841586, 2.841761, 12.167067], [2.965162, 2.847939, 20.270197], [2.846717, 0.011508, 2.117492], [2.841581, 0.000195, 10.180749], [2.861307, 0.002942, 18.276736], [-0.00207, 2.855196, 2.117101], [9.9e-05, 2.841694, 10.180739], [0.025332, 2.84441, 18.280802], [2.845583, 0.021789, 6.07125], [2.84159, 0.000327, 14.153385], [5.6793, 2.859481, 6.070951], [7.2e-05, 2.841828, 14.153394], [0.027174, 2.864296, 22.235754], [1.108337, 1.732197, 24.351525], [1.140534, 1.701696, 32.470917], [1.141876, 1.702431, 40.818053], [3.97508, 1.126154, 24.494784], [3.982034, 1.14076, 33.033407], [3.981694, 1.14265, 41.3768], [3.996558, 1.162207, 0.042726], [1.764735, 4.600573, 24.141822], [1.70128, 4.543196, 32.470917], [1.70018, 4.544192, 40.818057], [4.550633, 3.975413, 24.603035], [4.54278, 3.98226, 33.033407], [4.543501, 3.984045, 41.376713], [4.53704, 4.013119, 0.040577], [0.291709, 0.02838, 26.476386], [0.360623, 0.088788, 34.841337], [0.354713, 0.091311, 43.175322], [2.559289, 2.94951, 26.473807], [2.481191, 2.930288, 34.841337], [2.487152, 2.933633, 43.173844], [1.13659, 1.709844, 28.812188], [1.140534, 1.701696, 37.211756], [1.112955, 1.735045, 45.498044], [3.968976, 1.124491, 28.28882], [3.982034, 1.14076, 36.649266], [3.97318, 1.136412, 45.010192], [1.714237, 4.552705, 28.827525], [1.70128, 4.543196, 37.211756], [1.728847, 4.575937, 45.500365], [4.574897, 3.954658, 28.353186], [4.54278, 3.98226, 36.649266], [4.552725, 3.979176, 45.01143], [5.523856, 5.692462, 22.238401], [5.333197, 5.607667, 30.662125], [5.322691, 5.595169, 39.019686], [5.41004, 5.628751, 47.341071], [3.192127, 2.747021, 30.661604], [3.202123, 2.753668, 39.019686], [3.12148, 2.782631, 47.332878], [0.032625, -0.020742, 24.390726], [0.000157, 0.000479, 32.752162], [-0.001161, 0.003054, 41.095717], [2.827589, 2.831991, 24.381278], [2.841657, 2.841978, 32.752162], [2.843107, 2.844603, 41.095478], [2.859753, 2.869832, -0.05695], [-0.006198, 0.001008, 28.57489], [0.000157, 0.000479, 36.930511], [0.012741, 0.001357, 45.251709], [2.854726, 2.849929, 28.571861], [2.841657, 2.841978, 36.930511], [2.830267, 2.842695, 45.250339], [2.854728, 5.55582, 26.429376], [2.863177, 5.518958, 34.841337], [2.86111, 5.523945, 43.182538], [5.683306, 2.704036, 26.489861], [5.661637, 2.677458, 34.841337], [5.663768, 2.682421, 43.182756], [2.905489, 0.036803, 22.165032], [2.821207, 0.162676, 30.656196], [2.820137, 0.165, 39.019686], [2.843804, 0.13738, 47.356097], [0.02316, 3.002269, 30.654759], [0.021677, 3.006499, 39.019686], [-0.000766, 2.977116, 47.355904]]}}, "run_times": ["r²SCAN relaxation of a strained layer in the DFT code, 4 runs (20 atoms): 48 to 75 s each on 16 vCPUs (AMD EPYC, Intel Xeon).", "r²SCAN bands and permittivity of a strained layer in the DFT code (20 atoms): 60 s on 16 vCPUs (AMD EPYC).", "r²SCAN, HSE06, dielectric-dependent hybrid and spin–orbit levels of a strained layer in the DFT code, 2 runs (20 atoms): 329 to 375 s each on 16 vCPUs (Intel Xeon).", "r²SCAN bands and permittivity of a strained layer in the DFT code (20 atoms): 844 s on 16 vCPUs (Intel Xeon).", "r²SCAN relaxation of the superlattice (120 atoms): 467 s on 16 vCPUs (Intel Xeon)."]}